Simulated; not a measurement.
{"formula": "Sr2Zn3In5", "space_group": "P-4m2", "property": "Bader charges", "method": {"name": "r²SCAN, with Bader's analysis of the density", "program": "our DFT code", "known_error": "In our tests on over 100 crystals, our DFT code's and VASP's mean charges of an element differed by 0.01 e in the median, and by about 0.3 e at most, in perchlorates, where our DFT code's match a calculation with all the electrons."}, "notes": ["Sites are numbered by element in the order of the structure's list, and are given only where an element's atoms differ by 0.05 e or more.", "A Bader charge is not an oxidation state: in a salt it's usually smaller, and in an alloy it also counts how the atoms share the space.", "Our own script averages the atoms' charges, and gives any maximum of the density on a bond between two like atoms of a non-metal or metalloid to those atoms.", "Electrons between the atoms, as in an electride, count as an atom's unless the density has a maximum there."], "structure": {"cell": {"a": 4.577, "c": 11.961}, "sites": [["Sr", "2g", 0, 0.5, 0.2287], ["Zn", "1a", 0, 0, 0], ["Zn", "2g", 0, 0.5, 0.8807], ["In", "1b", 0.5, 0.5, 0], ["In", "1c", 0.5, 0.5, 0.5], ["In", "1d", 0, 0, 0.5], ["In", "2g", 0, 0.5, 0.6592]], "relaxed_in": "r²SCAN", "starting_structure": "a calculated one from the Alexandria database"}, "values": {"mean_charges_e": {"Sr": 1.38, "Zn": -0.37, "In": -0.33}, "charges_of_unlike_sites_e": {"Zn1": -0.24, "Zn2": -0.44, "In1": -0.27, "In2": -0.19, "In3": -0.19, "In4": -0.5}, "mean_basin_volumes_Å3": {"Sr": 21.0, "Zn": 21.7, "In": 28.7}}, "ground_state": {"method": "r²SCAN", "program": "our DFT code", "energy_above_hull_meV_per_atom": 52, "magnetic_order": "none"}, "notes_on_the_results": {"notes": ["The remaining notes are on the crystal's structure and ground state.", "Another structure of this formula, one from Alexandria in space group Ibam, lies 29 meV per atom below the crystal."]}, "run_times": {"this_property": ["Our DFT code, r²SCAN single point with Bader charges (10 atoms, 384 k-points): 35 s on 4 vCPUs (AMD EPYC)."]}}